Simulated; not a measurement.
{"formula": "SiO2", "space_group": "P4_12_12", "property": "band gap", "method": {"name": "HSE06, without phonons or spin–orbit coupling, but for the values that name the coupling", "program": "dft"}, "notes": ["The remaining notes are on the crystal's structure and ground state.", "A real form can lie above another if it is made at high pressure or temperature. DFT can also misrank two forms, as r²SCAN puts rutile above anatase, and hcp Co above bcc."], "caution": "The crystal's structure or ground state is in some doubt; see the notes after the results.", "structure": {"cell": {"a": 4.983, "c": 6.922}, "sites": [["Si", "4a", 0.198, 0.198, 0], ["O", "8b", 0.1084, 0.7617, 0.431]], "relaxed_in": "r²SCAN", "starting_structure": "a calculated one from the Materials Project"}, "values": {"band_gap_eV": 7.51, "gap_type": "direct", "valence_top_at": "Γ", "conduction_bottom_at": "Γ", "least_direct_gap_eV": 7.51, "band_gap_with_spin_orbit_eV": 7.51}, "measured": ["Measured on SiO2 (phase not stated): band gap 9.0 eV (300 K).", "Measured on SiO2 (quartz, P3121): band gap 9.0 eV (approximate).", "Measured on SiO2 (amorphous): band gap 9.1 eV.", "Measured on SiO2 (P42/mnm): optical gap 8.75 eV (single crystal, 290 K, optical absorption threshold)."], "ground_state": {"method": "r²SCAN", "program": "dft", "energy_above_hull_meV_per_atom": 7, "band_gap_eV": 6.34, "magnetic_order": "none"}, "notes_on_the_results": {"notes": ["Spin–orbit coupling doesn't change the gap in r²SCAN on this structure, and so is taken not to change HSE06's.", "The remaining notes are on the crystal's structure and ground state.", "The crystal's relaxation began in space group P2_12_12_1 with 24 atoms in the primitive cell, and ended within 0.03 Å of the higher symmetry of space group P4_12_12.", "The crystal lies 7 meV per atom above another structure of this formula, a measured one (COD 9005017) in space group P3_221."], "on_the_method": {"known_error": "In our tests on 19 crystals other than halides to which it gave over 6 eV, HSE06 missed the measured gap, mostly an edge of absorption, by 0.65 eV on average, and was usually too narrow."}}, "run_times": {"this_property": ["HSE06 single point (12 atoms, 32 k-points): 11 s on 16 vCPUs (Intel Xeon).", "r²SCAN+SOC single point with band energies (12 atoms, 64 k-points, with a search for the band edges over many further k-points): 58 s on 16 vCPUs (Intel Xeon).", "Together these used 18 vCPU-minutes.", "Of these, the runs added for a study of the band edges with spin–orbit coupling (methods run: r²SCAN+SOC) used 15 vCPU-minutes.", "A calculation may also rest on runs that weren't added for it."]}}